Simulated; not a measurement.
{"formula": "C22H24N6O12Zn2", "space_group": "P-1", "property": "relaxed structure and formation energy", "method": {"name": "r²SCAN+rVV10", "program": "dft", "known_error": "On molecular and organic crystals with hydrogen in our tests, none with a Hubbard U, it put 14 formation energies 0.1 eV per atom below their measured enthalpies, and made volumes 5% too small, on average. Its competing phases and elements may have used any of our builds. Put on one zero, their energies agreed within 0.13 meV per atom in nine of ten, but about one magnetic run in fifty ended in another state."}, "notes": ["The hull is built from a list of measured and predicted phases of these elements, in the same method. Most of those were relaxed by a learned potential and then loosely by DFT, which in a few left the potential's cell as it was.", "The formation energy leaves out zero-point energy, which matters with so much hydrogen.", "An organic compound can lie far above the hull and still keep, since its bonds change only over high barriers.", "The groups are judged by their atoms' distances, and leave out bonds to metals.", "A label such as N1 counts that element's sites, in the structure's order.", "The formation energy is relative to N₂ molecules, H₂ molecules, hcp Zn, graphite and O₂ molecules.", "Our list of phases has no other structure of this formula, so none was compared.", "The gap in r²SCAN+rVV10 is typically 20 to 30% too narrow, by our tests."], "structure": {"cell": {"a": 7.199, "b": 9.241, "c": 10.043, "alpha": 82, "beta": 70.67, "gamma": 73.05}, "sites": [["N", "2i", -0.0002, 0.2574, 0.346], ["N", "2i", 0.0134, 0.6567, 0.864], ["N", "2i", 0.1288, 0.1489, 0.2523], ["H", "2i", 0.0368, 0.6255, 0.0665], ["H", "2i", 0.1916, 0.5224, 0.6837], ["H", "2i", 0.1636, 0.9572, 0.9774], ["H", "2i", 0.2055, 0.1513, 0.0277], ["H", "2i", 0.2253, 0.4967, 0.9403], ["H", "2i", 0.2121, 0.9606, 0.3198], ["H", "2i", 0.2394, 0.9159, 0.4646], ["H", "2i", 0.2811, 0.2556, 0.7762], ["H", "2i", 0.3634, 0.723, 0.0679], ["H", "2i", 0.3835, 0.4672, 0.1038], ["H", "2i", 0.494, 0.8272, 0.5518], ["H", "2i", 0.4946, 0.7375, 0.2748], ["Zn", "2i", 0.0107, 0.7428, 0.4457], ["C", "2i", 0.0647, 0.5564, 0.9787], ["C", "2i", 0.0846, 0.6269, 0.7257], ["C", "2i", 0.1196, 0.204, 0.1269], ["C", "2i", 0.1883, 0.0501, 0.7079], ["C", "2i", 0.2729, 0.442, 0.3862], ["C", "2i", 0.2814, 0.8783, 0.9041], ["C", "2i", 0.3144, 0.9086, 0.759], ["C", "2i", 0.3909, 0.7451, 0.955], ["C", "2i", 0.4309, 0.3307, 0.2847], ["C", "2i", 0.4614, 0.8044, 0.6647], ["C", "2i", 0.4679, 0.3604, 0.1398], ["O", "2i", 0.0814, 0.1539, 0.79], ["O", "2i", 0.1938, 0.0604, 0.5781], ["O", "2i", 0.1945, 0.3952, 0.5103], ["O", "2i", 0.2283, 0.578, 0.3389], ["O", "2i", 0.2433, 0.8691, 0.3813], ["O", "2i", 0.3716, 0.3089, 0.7888]], "relaxed_in": "r²SCAN+rVV10", "before_relaxation": {"source": "a measured one from the Crystallography Open Database", "space_group": "P-1", "cell": {"a": 7.425, "b": 9.363, "c": 10.158, "alpha": 81.66, "beta": 70.67, "gamma": 71.7}, "sites": [["N", "2i", 0.0048, 0.262, 0.3454], ["N", "2i", 0.009, 0.6548, 0.8633], ["N", "2i", 0.129, 0.1505, 0.2538], ["H", "2i", 0.0314, 0.6162, 0.0587], ["H", "2i", 0.167, 0.5324, 0.6905], ["H", "2i", 0.1829, 0.9459, 0.9636], ["H", "2i", 0.1909, 0.1528, 0.0474], ["H", "2i", 0.2025, 0.5026, 0.9504], ["H", "2i", 0.212, 0.935, 0.336], ["H", "2i", 0.216, 0.907, 0.459], ["H", "2i", 0.315, 0.25, 0.761], ["H", "2i", 0.3672, 0.7234, 0.0459], ["H", "2i", 0.3975, 0.4528, 0.1119], ["H", "2i", 0.4872, 0.8274, 0.5663], ["H", "2i", 0.499, 0.721, 0.278], ["Zn", "2i", 0.0076, 0.7412, 0.4465], ["C", "2i", 0.0601, 0.5561, 0.979], ["C", "2i", 0.076, 0.6231, 0.7276], ["C", "2i", 0.119, 0.2044, 0.1302], ["C", "2i", 0.1889, 0.0517, 0.7071], ["C", "2i", 0.2724, 0.4397, 0.389], ["C", "2i", 0.2804, 0.8762, 0.9], ["C", "2i", 0.3134, 0.9084, 0.7571], ["C", "2i", 0.389, 0.7434, 0.9493], ["C", "2i", 0.4321, 0.3296, 0.2873], ["C", "2i", 0.4606, 0.8055, 0.6629], ["C", "2i", 0.4689, 0.3608, 0.1451], ["O", "2i", 0.0861, 0.1543, 0.7885], ["O", "2i", 0.1929, 0.0626, 0.5795], ["O", "2i", 0.1951, 0.3922, 0.5098], ["O", "2i", 0.2269, 0.5752, 0.3432], ["O", "2i", 0.2311, 0.8659, 0.3883], ["O", "2i", 0.3797, 0.308, 0.7883]]}}, "values": {"formation_energy_eV_per_atom": -0.47, "energy_above_hull_meV_per_atom": 180, "cohesive_energy_eV_per_atom": 4.89, "band_gap_eV": 3.85, "gap_is_direct": true, "least_direct_gap_eV": 3.85, "density_g_per_cm3": 1.92, "volume_Å3_per_atom": 9.13, "magnetic_order": "none", "covalent_groups_of_non_metals_per_formula_unit": {"C6H8N6": 1, "C8H4O4": 2, "H2O": 4}, "dimensions_of_bonding": 2, "is_polar": false, "nearest_neighbours_Å": {"H–O": 0.97, "H–C": 1.08, "C–O": 1.25, "N–C": 1.31, "C–C": 1.39, "Zn–O": 1.97}, "neighbours": {"N1": "1 C at 1.31 Å, 1 N at 1.38 Å (C–N–N 108°) and 1 Zn at 2.07 Å", "N2": "3 C (1 at 1.35, 1 at 1.36 and 1 at 1.45 Å)", "N3": "1 C at 1.31 Å and 1 N at 1.38 Å (C–N–N 107°)", "H1, H2, H3, H4, H5, H9, H10 and H11": "1 C at 1.08 to 1.09 Å", "H6": "1 O at 0.99 Å, facing 1 N at 1.78 Å (O–H···N 165°)", "H7, H8 and H12": "1 O at 0.97 to 0.98 Å, facing 1 O at 1.76 to 1.92 Å (O–H···O 158 to 169°)", "Zn": "5 O (4 at 1.97 to 2.19 and 1 at 2.65 Å) and 1 N at 2.07 Å [1 more O at 3.16 Å]", "C1": "2 H at 1.09 Å (111° apart), 1 N at 1.45 Å and 1 C at 1.52 Å (N–C–C 109°)", "C2 and C3": "1 H at 1.08 Å and 2 N at 1.31 to 1.36 Å (N–C–N 109 to 110°)", "C4 and C5": "2 O at 1.25 to 1.28 Å (122 to 125° apart) and 1 C at 1.49 Å", "C6, C8, C10 and C11": "1 H at 1.08 Å and 2 C at 1.39 to 1.40 Å (C–C–C 119 to 121°)", "C7 and C9": "3 C at 1.39 to 1.49 Å", "O1": "1 C at 1.25 Å and 1 Zn at 2.65 Å (C–O–Zn 78°)", "O2, O3 and O4": "1 C at 1.26 to 1.28 Å and 1 Zn at 1.97 to 2.12 Å (C–O–Zn 106 to 124°)", "O5": "2 H at 0.98 and 0.99 Å (100° apart) and 1 Zn at 2.19 Å", "O6": "2 H at 0.97 Å (105° apart)"}, "shortest_distances_of_other_pairs_Å": {"Zn–C": 2.67}, "lowest_mixture_of_other_formulas": [{"formula": "(NH4)2CO3·H2O", "space_group": "Pnma", "share_of_atoms": 0.386, "formation_energy_eV_per_atom": -0.855, "structure_is_from": "OQMD"}, {"formula": "C", "share_of_atoms": 0.28}, {"formula": "NH4CH2O2N", "space_group": "Ibam", "share_of_atoms": 0.25, "formation_energy_eV_per_atom": -0.731, "structure_is_from": "the Materials Project"}, {"formula": "ZnO", "space_group": "P6_3mc", "share_of_atoms": 0.045, "formation_energy_eV_per_atom": -1.665, "structure_is_from": "the Materials Project"}, {"formula": "ZnCO3", "space_group": "R-3c", "share_of_atoms": 0.038, "formation_energy_eV_per_atom": -1.623, "structure_is_from": "the Materials Project"}], "energy_above_that_mixture_meV_per_atom": 180}, "measured": ["Measured at 203 K: a = 7.425 Å, b = 9.363 Å, c = 10.158 Å, α = 81.66°, β = 70.67° and γ = 71.70° (Habib et al., Dalton Transactions, 2009; COD 7000698). The relaxed volume is 4.7% smaller. In the measured cell, the relaxed fractional coordinates put every atom but H within 0.11 Å of its measured place, and every H within 0.27 Å. A measured place of H is often rough, above all where it was found with X-rays, which hardly see H and put it too near the atom that it is bonded to."], "notes_on_the_results": {"notes": ["DFT reaches this structure both by itself and after a learned potential has taken the relaxation's first steps. No distortion of lower symmetry was looked for, except any that an order of spins or orbitals brings, so the crystal may be unstable against one.", "The strongest bonds, judged by their lengths, form layers and separate H₂O groups, and the shortest contact between those is H–O at 1.76 Å. That joins two of one kind of part, and not parts of different kinds. Between atoms other than H it is O–O at 2.70 Å.", "No moments survive from a start with parallel spins.", "The band gap is direct, at the zone-boundary point k = (0, 0.5, 0.5). The conduction bands are as low at the zone-boundary point k = (0, 0.5, 0), to within 0.01 eV. Here k is in the reciprocal axes of the conventional cell."]}, "run_times": {"relaxation_and_ground_state": ["The learned potential PET-MAD, first guess at the structure, which DFT may not use (66 atoms): 48 s on 4 vCPUs (AMD EPYC).", "r²SCAN+rVV10 single point, 2 runs (66 atoms, 18 k-points, spin-polarised): 17 to 18 s each on 16 vCPUs (AMD EPYC).", "r²SCAN+rVV10 relaxation, 3 runs (66 atoms): from 24 s (12 k-points, 11 steps) to 43 s (18 k-points, 13 steps) on 16 vCPUs (AMD EPYC), summing to 1.7 min.", "r²SCAN+rVV10 single point with band energies, 2 runs (66 atoms, 18 k-points): 18 s (bands at 30 k-points) and 27 s (bands at 78 k-points) on 16 vCPUs (AMD EPYC).", "Together these used 52 vCPU-minutes."]}}